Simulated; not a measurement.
{"formula": "Cu3AsS4", "space_group": "P-43m", "property": "Seebeck coefficient against doping and temperature", "of": {"carriers": "electrons"}, "method": {"name": "Boltzmann equation at a constant relaxation time, on HSE06's bands with spin–orbit coupling, as our own script fitted them to its levels and r²SCAN's", "program": "The DFT code and BoltzTraP2 26.3.1", "known_error": "In our tests on five undoped semimetals at 300 K, it had the wrong sign in two, and missed the measured coefficients by 8 to 79 μV/K, while it gave another, Fe₂VAl, a false gap of about 1 eV. In later tests with the DFT code on ScAs and WSi₂, whose bands overlap by over 1 eV, it had the right signs, and missed their small coefficients by up to 7 μV/K. Our only test on a doped crystal whose bands overlap by over 0.1 eV in r²SCAN was Cu₃SbSe₄, which is really a semiconductor, and there it missed measured coefficients by up to 370 μV/K."}, "notes": ["BoltzTraP2 interpolated the bands from 584 k-points that symmetry leaves distinct, and misses further points near the edges by about 2 meV.", "Each mass is that of one parabolic band with as many electrons and the same conductivity or Seebeck coefficient. Those are of the electrons alone, and count the undoped crystal's own among them.", "While one sign of carrier conducts, the coefficient depends on how the relaxation time changes with energy, and not on its length. The second set of values has scattering in proportion to the density of states, which in doped crystals missed measurements by more, nearly always falling short, and sometimes had the wrong sign. Among undoped semimetals it had the measured sign in CoSi, NbP, NbAs, TaAs and ScAs, but on r²SCAN's bands not in Fe₂VAl.", "Doping only moves the Fermi level in the static crystal's bands, which is crude at 10²¹ per cm³. Phonon drag and polarons are left out, and whether the crystal can be so doped or so heated isn't calculated.", "The remaining notes are on the crystal's structure and ground state.", "A real form can lie above another if it is made at high pressure or temperature. DFT can also misrank two forms, as r²SCAN puts rutile above anatase, and hcp Co above bcc.", "r²SCAN puts Cu's and Ag's filled d levels too high, so such a compound's gap is typically 0.6 to 1.1 eV too narrow, and can close."], "caution": "Some of these results are doubtful; see the notes after them.", "values": {"net_doping_per_cm3": [1e+18, 1e+19, 1e+20, 1e+21], "seebeck_coefficient_microvolt_per_K": {"300 K": [35, 34, 30, -9], "600 K": [47, 46, 38, -20], "900 K": [50, 49, 39, -31]}, "seebeck_coefficient_with_scattering_by_density_of_states_microvolt_per_K": {"300 K": [-44, -45, -61, 8], "600 K": [-77, -77, -79, 14], "900 K": [-74, -74, -71, 12]}, "conductivity_over_relaxation_time_1e18_per_ohm_m_s": {"300 K": [34, 34, 32, 50], "600 K": [36, 36, 34, 50], "900 K": [40, 40, 38, 50]}, "undoped_seebeck_coefficient_microvolt_per_K": {"300 K": 35, "600 K": 47, "900 K": 50}, "undoped_seebeck_coefficient_with_scattering_by_density_of_states_microvolt_per_K": {"300 K": -44, "600 K": -77, "900 K": -74}, "undoped_conductivity_over_relaxation_time_1e18_per_ohm_m_s": {"300 K": 34, "600 K": 36, "900 K": 40}, "undoped_carriers_of_each_sign_per_cm3": {"300 K": 2.9e+20, "600 K": 3.2e+20, "900 K": 3.7e+20}, "fermi_level_above_the_conduction_band_bottom_eV": {"300 K": [0.48, 0.48, 0.5, 0.92], "600 K": [0.5, 0.5, 0.52, 0.91], "900 K": [0.53, 0.53, 0.55, 0.9]}, "conductivity_mass_in_electron_masses": {"300 K": [0.38, 0.38, 0.39, 0.56], "600 K": [0.4, 0.4, 0.41, 0.56], "900 K": [0.42, 0.42, 0.42, 0.56]}, "seebeck_mass_in_electron_masses": {"300 K": [0.24, 0.24, 0.24, 0.31], "600 K": [0.29, 0.29, 0.3, 0.34], "900 K": [0.31, 0.31, 0.32, 0.38]}, "highest_power_factor_over_relaxation_time_1e10_W_per_m_K2_s": {"300 K": 1.2, "600 K": 2.1, "900 K": 4.9}, "doping_at_that_power_factor_per_cm3": {"300 K": 5e+20, "600 K": 6e+20, "900 K": 1e+21}, "seebeck_coefficient_at_that_power_factor_microvolt_per_K": {"300 K": -19, "600 K": -23, "900 K": -31}, "overlap_of_these_bands_eV": 0.57}, "structure": {"cell": {"a": 5.259}, "sites": [["Cu", "3c", 0, 0.5, 0.5], ["As", "1a", 0, 0, 0], ["S", "4e", 0.2525, 0.2525, 0.2525]], "relaxed_in": "r²SCAN", "starting_structure": "a calculated one from the Materials Project"}, "ground_state": {"method": "r²SCAN", "program": "dft", "energy_above_hull_meV_per_atom": 37, "magnetic_order": "none"}, "notes_on_the_results": {"notes": ["The bands are r²SCAN's, corrected by a fit to HSE06's own levels at 69 k-points. Near the edges the fit misses a point that is left out of it by about 23 meV, on average.", "The bands have an overlap of 0.57 eV, against an overlap of 0.55 eV in r²SCAN with spin–orbit coupling. A narrow gap or an overlap can change much with the method, and these results with it.", "Within 0.3 eV of their bottom, the conduction bands have minima at R (one valley). Near the valence band's top the fit misses one of HSE06's own levels by 34 meV. Valleys with a barrier of under 15 meV between them count as one.", "If the real crystal has a gap, even HSE06 may leave it too narrow or closed, since the structure was relaxed without one, which can move the bonds that set it.", "The undoped crystal's own electrons and holes change the coefficient by 10 μV/K or more up to 10²⁰ per cm³ at 300 K, up to 10²⁰ at 600 K and up to 10²⁰ at 900 K, and the second set's often at heavier doping and lower temperature too. Those values, of which some even have their sign reversed, hang on the overlap, and on giving electrons and holes the same relaxation time.", "The undoped values hang on the overlap, and the coefficient above all on the assumption that electrons and holes have the same relaxation time. At 300, 600 and 900 K the two sets disagree even in its sign, so the bands alone don't settle it.", "The highest power factor is sought among the dopings of 10¹⁷ to 10²¹ per cm³ that give the coefficient the carriers' own sign, and leave the Fermi level within 0.5 eV of the overlap. At 900 K it is still rising at one of those limits. At 300, 600 and 900 K its coefficient is under 100 μV/K in size, so the carriers' own conduction of heat would leave a poor thermoelectric.", "The remaining notes are on the crystal's structure and ground state.", "Another structure of this formula, one built by analogy with a form of Cu₃SbS₄, in space group I-42m, lies 14 meV per atom below the crystal."]}, "run_times": {"this_property": ["r²SCAN+SOC single point with band energies, 9 runs (8 atoms, 500 k-points): from 12 s (bands at 6 k-points) to 38 s (bands at 127 k-points) on 16 vCPUs (AMD EPYC), summing to 3.7 min.", "Gaussian-process model of a hybrid's correction to the bands, 5 runs: 3 to 4 s each on 4 vCPUs (AMD EPYC), summing to 19 s.", "HSE06+SOC single point with band energies, 4 runs (8 atoms, 32 k-points, light settings): from 3.9 min (bands at 15 k-points) to 5.6 min (bands at 18 k-points) on 16 vCPUs (AMD EPYC), summing to 19 min.", "BoltzTraP2, band interpolation and Boltzmann transport (8 atoms, 14 bands, 584 irreducible k-points): 14 s on 4 vCPUs (AMD EPYC).", "BoltzTraP2, band interpolation and search for valleys (8 atoms, 14 bands, 584 irreducible k-points): 13 s on 4 vCPUs (AMD EPYC).", "Together these used 6.1 vCPU-hours."]}}